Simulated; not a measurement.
{"formula": "HfZrO4", "space_group": "Cmmm", "property": "a dopant's or impurity's charge states, levels and formation energy", "of": {"defect": "Na on Zr's site"}, "series": ["Guests on Zr's site in HfZrO4 (Cmmm)", "Na on Zr's site in different crystals"], "results": {"r²SCAN": {"method": {"name": "r²SCAN supercell at one k-point, searched from several starting structures in PBEsol, corrected for its size, and set against HSE06's band edges, with the energies of the states that are stable or nearly so from a larger supercell of 144 atoms", "program": "VASP 6.6.1 for the supercells and the alignment of the band edges, and our DFT code for the host's permittivities, gap in HSE06 and competing phases, with our own scripts for the search, the relaxations and the size correction", "known_error": "As it's run here, against 16 measured levels of s and p elements on a site (12 in Si or Ge), this method was 0.09 eV off on average, or 7% of the gap (34% at worst), where guessing mid-gap is 31% off. That passed our mark. It gave no value for 2 more. The tests of the method as it's run here weren't blind: the calculation, and our rules for which values count, were refined after results on those cases had been seen, though nothing was fitted to them. Localised holes have come out as much as 0.8 eV too deep, which for Zn in Ga₂O₃ was 108% of the measured depth. Formation energies were checked only for 8 interstitial 3d metals in Si, and were 0.43 eV (16%) from measured ones on average, and mostly too low.", "formation_energies": "They are VASP's, all raised by 0.12 eV, which is our DFT code's difference from it on single points at a charge of −3, each with its own elements. That is because VASP's PAW files here are lighter."}, "values": {"host_band_gap_in_HSE06_eV": 5.3, "stable_charges": null, "transition_levels": [{"charges": "0/-1", "above_valence_band_eV": null, "below_conduction_band_eV": null}, {"charges": "-1/-2", "above_valence_band_eV": null, "below_conduction_band_eV": null}, {"charges": "-2/-3", "rests_on": "the carrier's orbital in the distorted cell without it, which avoids self-interaction", "above_valence_band_eV": 1.05, "below_conduction_band_eV": 4.25, "kind": "hole localised at the defect"}], "formation_energy_with_fermi_level_at_valence_band_top_eV": {"0": null, "-1": 6.8, "-2": 7.3, "-3": 8.35}, "formation_energy_with_fermi_level_in_mid_gap_eV": 0.41, "growth_for_these_energies": {"favours_the_defect": "most", "chemical_potentials_from_elements_at_0_K_eV": {"Na": -2.29, "Zr": -9.04}, "in_equilibrium_with": ["the phases into which the crystal would decompose, in its place", "O₂ gas at 1000 K and 1 bar", "solid Na₂HfO₃ (structure by analogy)", "solid ZrO₂ from the Materials Project", "solid HfO₂ from the Materials Project"]}, "unpaired_electrons": {"-1": 0, "-2": 1, "-3": 0}, "capture_of_a_carrier": {"charge_before": -2, "captures": "electron", "zero_phonon_line_eV": 4.25, "relaxation_energy_eV": 1.4, "mean_phonon_energy_meV": 51, "huang_rhys_factor": 27.4, "classical_barrier_to_nonradiative_capture_eV": 1.46, "emission_peak_if_radiative_eV": 2.85, "emission_width_at_300_K_eV": 0.72}}, "bader_charges": {"method": "Bader's partition of r²SCAN's density in our DFT code, on VASP's structures and spins, in units of e. They are usually much smaller than formal charges.", "by_the_cell's_charge": {"+1": {"guest": 0.87, "atom_that_it_replaces": 2.72, "nearest_neighbours": [{"element": "O", "count": 6, "mean_charge": -1.01, "in_the_perfect_crystal": -1.36}]}, "−1": {"guest": 0.87, "atom_that_it_replaces": 2.72, "nearest_neighbours": [{"element": "O", "count": 6, "mean_charge": -1.12, "in_the_perfect_crystal": -1.36}]}, "−3": {"guest": 0.87, "atom_that_it_replaces": 2.72, "nearest_neighbours": [{"element": "O", "count": 6, "mean_charge": -1.32, "in_the_perfect_crystal": -1.36}]}}}, "second_code": {"method": "Our DFT code repeated the stable states in r²SCAN as single points on VASP's structures and spins, with its own PAW files and its own energies of the elements. It then searched each for a lower electronic state, with the spin free and the atoms held. The structures, the band edges, any change in a larger supercell and any hydrogen-like estimate are taken from the first calculation, so those aren't checked. For a localised carrier only the closed shell at its structure was repeated, since its energy is taken from that.", "levels_above_valence_band": {"(−2/−3)": {"VASP_eV": 1.05, "dft_eV": 1.06, "difference_as_percent_of_the_gap": 0.2}}, "formation_energy_from_the_elements_in_mid_gap": {"VASP_eV": 7.04, "dft_eV": 7.16, "difference_as_percent": 1.7}, "search_by_charge": {"+1": "It found no state more than 0.05 eV lower.", "−1": "It found no state more than 0.05 eV lower.", "−3": "It found no state more than 0.05 eV lower."}}}, "HSE06": {"method": {"name": "HSE06 supercell at one k-point, with the atoms relaxed from where r²SCAN left them after a search in PBEsol, and from its own state with a further hole, and corrected for its size, with r²SCAN's changes of energy in a larger supercell of 144 atoms", "program": "Our DFT code, after the semilocal runs in VASP 6.6.1, with our own scripts for the search, the relaxations and the size correction", "known_error": "As it's run here, against 18 measured levels of s and p elements on a site (13 in Si or Ge), this method was 0.08 eV off on average, or 9% of the gap (36% at worst), and mostly too high, where guessing mid-gap is 32% off. That passed our mark. The tests of the method as it's run here weren't blind: the calculation, and our rules for which values count, were refined after results on those cases had been seen, though nothing was fitted to them. It usually binds a localised hole less deeply than the study in r²SCAN does."}, "values": {"host_band_gap_eV": 5.36, "stable_charges": [1, 0, -3], "further_charges_may_be_stable": true, "transition_levels": [{"charges": "+1/0", "above_valence_band_eV": 0.56, "below_conduction_band_eV": 4.8}, {"charges": "0/-3", "above_valence_band_eV": 1.04, "below_conduction_band_eV": 4.32}]}}, "DD-RSH-CAM": {"method": {"name": "DD-RSH-CAM supercell at one k-point, with the atoms relaxed from where r²SCAN left them after a search in PBEsol, and from its own state with a further hole, and corrected for its size, with r²SCAN's changes of energy in a larger supercell of 144 atoms", "program": "Our DFT code, after the semilocal runs in VASP 6.6.1, with our own scripts for the search, the relaxations and the size correction", "known_error": "As it's run here, against 16 measured levels of s and p elements on a site (13 in Si or Ge), this method was 0.10 eV off on average, or 10% of the gap (42% at worst), and mostly too high, where guessing mid-gap is 31% off. That passed our mark. It gave no value for 2 more. The tests of the method as it's run here weren't blind: the calculation, and our rules for which values count, were refined after results on those cases had been seen, though nothing was fitted to them. Localised holes have come out over 1 eV too deep, which for Li in MgO is over 150% of the measured depth."}, "values": {"host_band_gap_eV": 6.52, "stable_charges": [1, 0, -2, -3], "further_charges_may_be_stable": true, "transition_levels": [{"charges": "+1/0", "above_valence_band_eV": 1.58, "below_conduction_band_eV": 4.94}, {"charges": "0/-2", "above_valence_band_eV": 1.84, "below_conduction_band_eV": 4.68}, {"charges": "-2/-3", "above_valence_band_eV": 1.92, "below_conduction_band_eV": 4.6}]}}}, "agreement": "The functionals HSE06 and DD-RSH-CAM agree that this defect can turn positive (a donor level) or negative (an acceptor level), but not on its charges: in HSE06 it is stable at a charge of +1, 0 and −3; in DD-RSH-CAM at +1, 0, −2 and −3. A level counts here however deep it is, and needn't dope the crystal. Further charges may be stable in each. The defect has no settled list of charges in r²SCAN. Of the levels that can be compared, (+1/0) differs most: HSE06 and DD-RSH-CAM put it 10% and 24% of the way up their gaps, and differ by 14% of the gap. Levels that aren't settled in r²SCAN are left out of this comparison, and may differ more. These results aren't independent: the hybrids start from r²SCAN's structures and spins, from each other's, or from their own with a further hole, and try no other charge, and r²SCAN takes HSE06's band edges. At a charge of +1 their spins differ, with a net moment of 0 μB in r²SCAN, 2 μB in HSE06 and 2 μB in DD-RSH-CAM.", "formation_energy_from_the_elements_in_mid_gap": {"about": "The guest comes from its element at 0 K, and any atom that it replaces returns to its own, so no compound limits their chemical potentials. The Fermi level is in the middle of HSE06's gap, and each method has its own lowest charge there. The elements have r²SCAN's structures and magnetic orders in each method, but for weak moments and moves worth under 0.05 eV, and any change that r²SCAN found in a larger supercell is added in each, unless the notes on HSE06 say otherwise. Unless it's noted otherwise, the r²SCAN and rev-vdW-DF2 values are VASP's, shifted by our DFT code's difference from it on single points in r²SCAN. The HSE06 value comes from the same code and supercells as its levels, with no dispersion forces. The rev-vdW-DF2 value comes from single points in VASP on r²SCAN's structures and spins, at each charge within 0.5 eV of the lowest in r²SCAN. HSE06's and rev-vdW-DF2's formation energies haven't been checked against measurements. HSE06's value rests on elemental Zr, and a hybrid is poorly suited to a metal with partly filled d bands.", "r²SCAN": {"program": "VASP, shifted towards our DFT code", "charge": -3, "energy_eV": 7.16}, "HSE06": {"program": "our DFT code", "charge": -3, "energy_eV": 7.3, "by_charge_with_fermi_level_at_valence_band_top_eV": {"+1": 11.65, "0": 12.22, "−3": 15.34}}, "rev-vdW-DF2": {"program": "VASP, shifted towards our DFT code", "charge": -3, "energy_eV": 6.72}, "agreement": {"on_the_sign": "they agree", "spread_eV": 0.58, "spread_as_percent_of_the_mean_size": 8}}, "explaining_quantities": {"about": "These are for the first supercell, and the charges that came out stable, except those whose energy is only an estimate. Each functional relaxes from the last one's structure, and stops once it's predicted to gain under 8 meV more (16 in r²SCAN, after its first step), so distances may be a few hundredths of an Å off its own minimum, or still the last one's. One k-point can split bonds that should be equal, by as much as 6% for a soft centre in a narrow gap, and so a splitting of that size doesn't show a real distortion. A guest's move off its site may be false too. Orbitals are Kohn–Sham ones at the supercell's one k-point, which misses the band edges, and count from that functional's own valence-band top with no correction for the cell's charge, so they aren't transition levels. The nearest atoms needn't all be bonded.", "host_band_edges_on_r²SCAN's_structure_with_the_mean_potentials_aligned": {"r²SCAN": {"valence_band_top_eV": 0.0, "conduction_band_bottom_eV": 4.17}, "HSE06": {"valence_band_top_eV": -0.7, "conduction_band_bottom_eV": 4.59}}, "host_static_permittivity_in_r²SCAN_principal_values": [27.3, 30.3, 32.2], "r²SCAN": {"moments_and_shares": "within VASP's atomic spheres", "nearest_atoms_of_the_replaced_atom_Å": {"O": [2.11, 2.11, 2.11, 2.11, 2.11, 2.11]}, "by_charge": {"+1": {"is_settled": false, "nearest_atoms_Å": {"O": [2.13, 2.17, 2.25, 2.26, 2.27, 2.32]}, "guest_off_its_site_Å": 0.26, "largest_move_of_a_host_atom_Å": 1.36, "the_cell's_moment_μB": 0, "highest_filled_orbital": {"eV": 0.22, "percent_on_the_guest": 0}, "lowest_empty_orbital": {"eV": 3.68, "percent_on_the_guest": 1}}, "-1": {"is_settled": false, "no_atom_moved_in_this_functional": true, "nearest_atoms_Å": {"O": [2.12, 2.17, 2.2, 2.27, 2.3, 2.33]}, "guest_off_its_site_Å": 0.26, "largest_move_of_a_host_atom_Å": 1.15, "the_cell's_moment_μB": 0, "highest_filled_orbital": {"eV": 0.17, "percent_on_the_guest": 0}, "lowest_empty_orbital": {"eV": 3.72, "percent_on_the_guest": 0}}, "-2": {"is_settled": false, "nearest_atoms_Å": {"O": [2.22, 2.22, 2.27, 2.28, 2.3, 2.31]}, "guest_off_its_site_Å": 0.05, "largest_move_of_a_host_atom_Å": 0.21, "percent_of_the_trapped_carrier_on_the_guest": 0}, "-3": {"is_settled": false, "no_atom_moved_in_this_functional": true, "nearest_atoms_Å": {"O": [2.21, 2.22, 2.29, 2.3, 2.31, 2.32]}, "guest_off_its_site_Å": 0.02, "largest_move_of_a_host_atom_Å": 0.2, "the_cell's_moment_μB": 0, "highest_filled_orbital": {"eV": -0.08, "percent_on_the_guest": 0}, "lowest_empty_orbital": {"eV": 4.31, "percent_on_the_guest": 0}}}}, "HSE06": {"moments_and_shares": "Hirshfeld's and Voronoi's, in our DFT code", "nearest_atoms_of_the_replaced_atom_Å": {"O": [2.1, 2.1, 2.1, 2.1, 2.11, 2.11]}, "by_charge": {"+1": {"nearest_atoms_Å": {"O": [2.1, 2.2, 2.21, 2.26, 2.3, 2.34]}, "guest_off_its_site_Å": 0.27, "largest_move_of_a_host_atom_Å": 1.32, "the_cell's_moment_μB": 2, "moment_on_the_guest_μB": 0.02, "highest_filled_orbital": {"eV": -0.15, "percent_on_the_guest": 0}, "lowest_empty_orbital": {"eV": 1.88, "percent_on_the_guest": 1}}, "0": {"nearest_atoms_Å": {"O": [2.1, 2.15, 2.22, 2.29, 2.36, 2.39]}, "guest_off_its_site_Å": 0.34, "largest_move_of_a_host_atom_Å": 1.33, "the_cell's_moment_μB": 1, "moment_on_the_guest_μB": 0.01, "highest_filled_orbital": {"eV": -0.12, "percent_on_the_guest": 0}, "lowest_empty_orbital": {"eV": 2.57, "percent_on_the_guest": 2}}, "-3": {"nearest_atoms_Å": {"O": [2.22, 2.23, 2.3, 2.3, 2.31, 2.32]}, "guest_off_its_site_Å": 0.01, "largest_move_of_a_host_atom_Å": 0.21, "the_cell's_moment_μB": 0, "highest_filled_orbital": {"eV": -0.13, "percent_on_the_guest": 0}, "lowest_empty_orbital": {"eV": 5.46, "percent_on_the_guest": 0}}}}, "DD-RSH-CAM": {"moments_and_shares": "Hirshfeld's and Voronoi's, in our DFT code", "nearest_atoms_of_the_replaced_atom_Å": {"O": [2.09, 2.09, 2.09, 2.09, 2.11, 2.11]}, "by_charge": {"+1": {"nearest_atoms_Å": {"O": [2.09, 2.2, 2.22, 2.26, 2.32, 2.33]}, "guest_off_its_site_Å": 0.29, "largest_move_of_a_host_atom_Å": 1.35, "the_cell's_moment_μB": 2, "moment_on_the_guest_μB": 0.01, "highest_filled_orbital": {"eV": -0.15, "percent_on_the_guest": 0}, "lowest_empty_orbital": {"eV": 3.75, "percent_on_the_guest": 1}}, "0": {"nearest_atoms_Å": {"O": [2.09, 2.15, 2.23, 2.29, 2.37, 2.39]}, "guest_off_its_site_Å": 0.36, "largest_move_of_a_host_atom_Å": 1.37, "the_cell's_moment_μB": 1, "moment_on_the_guest_μB": 0.01, "highest_filled_orbital": {"eV": -0.12, "percent_on_the_guest": 0}, "lowest_empty_orbital": {"eV": 4.33, "percent_on_the_guest": 2}}, "-2": {"nearest_atoms_Å": {"O": [2.24, 2.24, 2.27, 2.3, 2.32, 2.33]}, "guest_off_its_site_Å": 0.08, "largest_move_of_a_host_atom_Å": 0.24, "the_cell's_moment_μB": 1, "moment_on_the_guest_μB": 0.0, "highest_filled_orbital": {"eV": -0.13, "percent_on_the_guest": 0}, "lowest_empty_orbital": {"eV": 3.86, "percent_on_the_guest": 0}}, "-3": {"nearest_atoms_Å": {"O": [2.25, 2.25, 2.32, 2.32, 2.33, 2.33]}, "guest_off_its_site_Å": 0.01, "largest_move_of_a_host_atom_Å": 0.23, "the_cell's_moment_μB": 0, "highest_filled_orbital": {"eV": -0.1, "percent_on_the_guest": 0}, "lowest_empty_orbital": {"eV": 6.65, "percent_on_the_guest": 0}}}}}, "structure": {"host": {"relaxed_in": "r²SCAN", "relaxed_by": "our DFT code", "cell": {"a": 6.855, "b": 6.871, "c": 3.238}, "sites": [["Hf", "2a", 0, 0, 0], ["Zr", "2c", 0.5, 0, 0.5], ["O", "4g", 0.3043, 0, 0], ["O", "4j", 0, 0.1935, 0.5]], "starting_structure": "a calculated one from the Materials Project"}, "defect_in_r²SCAN": {"supercell_vectors_Å": [[6.855, -6.871, 0.0], [-6.855, -6.871, 0.0], [0.0, 0.0, -9.715]], "the_16_nearest_atoms_from_the_guest_by_charge_Å": {"+1, not settled": [["O", -0.23, 2.11, -0.09], ["O", -0.81, -1.8, -0.9], ["O", 1.84, -1.04, 0.78], ["O", 1.3, -0.03, -1.84], ["O", -1.52, -0.23, 1.68], ["O", -1.49, -0.71, -1.63], ["Zr", -0.05, -0.16, -3.21], ["Zr", -0.39, -0.17, 3.29], ["O", 3.03, -1.48, -0.04], ["O", 3.31, 1.17, -0.03], ["Hf", -0.2, 3.27, 1.5], ["O", -0.16, 1.91, 3.12], ["Hf", 3.25, -0.01, -1.75], ["Hf", -0.2, 3.31, -1.65], ["O", -3.55, 1.1, -0.11], ["Hf", 3.45, -0.08, 1.62]], "-1, not settled": [["O", -0.23, 2.11, -0.08], ["O", -0.82, -1.8, -0.88], ["O", 1.29, -0.22, 1.77], ["O", 1.3, -0.12, -1.86], ["O", -1.47, -0.68, -1.63], ["O", -1.58, -0.2, 1.7], ["Zr", -0.19, -0.17, 3.11], ["Zr", -0.05, -0.15, -3.3], ["O", 3.25, 1.15, -0.04], ["Hf", -0.2, 3.24, 1.53], ["O", 3.28, -1.5, -0.06], ["Hf", 3.24, -0.18, 1.58], ["Hf", 3.25, -0.17, -1.68], ["Hf", -0.2, 3.31, -1.64], ["O", -0.2, 1.96, 3.18], ["O", -3.56, 1.14, -0.09]], "-2, not settled": [["O", 0.05, -2.22, 0.01], ["O", 0.06, 2.22, 0.0], ["O", -1.4, 0.01, 1.79], ["O", -1.4, 0.01, -1.8], ["O", 1.48, 0.0, 1.76], ["O", 1.48, -0.01, -1.77], ["Zr", 0.06, 0.0, 3.13], ["Zr", -0.09, 0.01, -3.28], ["O", -3.41, -1.32, 0.01], ["O", -3.41, 1.33, 0.01], ["O", 3.47, 1.33, -0.02], ["Hf", -3.35, 0.01, -1.61], ["Hf", -3.35, 0.01, 1.64], ["O", 3.49, -1.32, -0.01], ["Hf", 0.05, -3.39, 1.6], ["Hf", 0.05, 3.39, 1.6]], "-3, not settled": [["O", 0.01, -2.21, -0.01], ["O", 0.02, 2.22, -0.01], ["O", -1.43, 0.01, 1.79], ["O", -1.43, 0.01, -1.8], ["O", 1.46, 0.0, 1.79], ["O", 1.46, 0.0, -1.8], ["Zr", 0.02, 0.0, 3.18], ["Zr", 0.01, 0.01, -3.19], ["O", -3.42, -1.32, -0.01], ["O", -3.43, 1.34, -0.01], ["O", 3.46, -1.32, 0.0], ["O", 3.45, 1.33, 0.0], ["Hf", 0.02, -3.39, 1.59], ["Hf", 0.01, -3.39, -1.59], ["Hf", -3.38, 0.01, 1.62], ["Hf", 0.01, 3.4, 1.58]]}}}, "notes": {"on all the methods": ["Charges from +1 to −3 were calculated, in a supercell of 72 atoms whose images lie 9.7 Å apart. There, at one mean-value k-point, away from Γ, VASP relaxed 85 defect structures with PBEsol, and then, with r²SCAN, the best at each charge that the defect held. A relaxation stops, often at its first step in the second functional, once it is predicted to gain under 4 meV more in the first or 8 meV in the second (16 after its first step), and that gain is counted. One that runs out of steps may have up to 50 meV left. The size correction (after Kumagai and Oba) uses a static permittivity of 27 to 32 by axis. Of the structures in PBEsol, 40 began from random distortions, at charges of +1, 0, −1 and −3, and 35 of these came to no usable end. Where PBEsol left other forms near the best there, the lowest few were relaxed in r²SCAN too. Last, at +1, 16 in PBEsol began with two of the host's O atoms joined, which led to a lower state at a charge of +1. That stage, with its finds carried to nearby charges, lowered the first supercell's own state by 0.82 eV at +1.", "Only the nearest neighbours are listed, so longer bonds may be left out.", "Every value leaves out spin–orbit coupling, which in r²SCAN hardly changes the host's gap.", "The host was relaxed with its symmetry kept. On a coarser k-mesh that both codes took, VASP's gap with the supercell's PAW files differs from our DFT code's in HSE06 by −0.014 eV (−0.3%), and in DD-RSH-CAM by −0.007 eV (−0.1%).", "DD-RSH-CAM's share of exact exchange comes from the electronic permittivity in r²SCAN, and wasn't made self-consistent. Fitted to the screening in the random-phase approximation on r²SCAN's bands, its inverse range is 1.44 Å⁻¹.", "The search can still miss a lower structure. In 91 settled defects of a random sample, twelve further random starting structures at each charge that they held lowered the least energy at some Fermi level by over 0.1 eV in 11, in r²SCAN's first supercell. The median of those falls was 0.4 eV (17% of the gap), and the largest 1.9 eV. Counting unstable charges too, 27 of 424 states fell by over 0.1 eV. This record's values include no such further random structures.", "To scale any error here, 0.1 eV is 1.9% of this crystal's gap in HSE06. The tests and other runs of ours that the methods' notes cite mostly used earlier builds of the programs."], "on r²SCAN": ["Aligned by the mean electrostatic potential, HSE06's valence-band top lies 0.70 eV below r²SCAN's, and its conduction-band bottom 0.42 eV above r²SCAN's, whose gap is 4.17 eV with the supercell's settings. Unless it is said below, a deep level stays put while those edges move, so its depth changes by that edge's shift.", "With r²SCAN, VASP also relaxed the states that are stable or nearly so in a larger supercell, of 144 atoms whose images lie 13.7 Å apart, and corrected them likewise. That changed their energies by +0.04 eV at +1, −0.10 eV at −1, +0.01 eV at −2 with the hole trapped and +0.06 eV at −3. The results include those changes, while the structures and the relaxation that follows a capture are the first cell's. Any other charge takes the change of the nearest one that was repeated without a trapped carrier. Counting from the valence-band top, the first cell alone gave (+1/−2) unsettled at 0.47 eV; (−2/−3) at 1.01 eV.", "The level (0/−1) isn't settled: at a charge of 0, its hole might trap itself in so polar a crystal, and no distortion that would trap it was calculated. Whatever that state's energy, the charges +1 and −1 cross 0.44 eV above the valence-band top and 4.86 eV below the conduction-band bottom, so the acceptor level is at least that deep. The level (−1/−2) isn't settled, since if the localised hole comes out too deep, it comes out too near the valence band. The crossing (−1/−3) doesn't depend on that, and lies 0.77 eV above the valence-band top. At the level (−2/−3) the hole is localised on a single O (one with 1 Hf, 1 Na and 1 Zr neighbours). Its energy is taken from the orbital that it empties, in the distorted cell with that orbital filled, since r²SCAN would spread it out, and moves with the valence-band top from r²SCAN to HSE06.", "At a charge of −3, it has 6 O at 2.21 to 2.32 Å, where Zr had 6 O at 2.10 Å. At a charge of −1, it has 6 O at 2.12 to 2.33 Å, where Zr had 6 O at 2.10 Å, and lies 0.3 Å off the site, and one O atom has moved 1.1 Å off its site, and two O have formed a bond of 1.49 Å. At a charge of +1, it has 6 O at 2.13 to 2.32 Å, where Zr had 6 O at 2.10 Å, and lies 0.3 Å off the site, and 2 O atoms have moved 1.1 to 1.4 Å off their sites, and two O have formed a bond of 1.49 Å. At a charge of −2 the defect has the localised hole. 77% of its orbital is on one O. The O's bond to Hf, of 1.96 Å, lengthens by 0.16 Å, its bond to Zr, of 2.00 Å, lengthens by 0.18 Å, and its bond to Na, of 2.32 Å, shortens by 0.01 Å.", "These energies put the crystal 53 meV per atom above its competing phases of other formulas, so it is taken as level with them, which narrows the chemical potentials' range or fixes them.", "At a charge of −2 the defect can capture an electron from the conduction-band bottom, which frees 4.25 eV. The atoms then move, by 3.2 amu^½ Å in mass-weighted distance, and give 1.40 eV to phonons, so the emission peaks at 2.85 eV. Of that relaxation, 0.41 eV is the correction for the cell's size, mostly for the ions' polarisation beyond it. The motion and its forces are only those within the cell. By the forces that set off that motion, the phonons' mean energy is 51 meV, and so the Huang–Rhys factor is 27. That makes the band 0.63 eV wide at half its height in the cold, and 0.72 eV at 300 K. The two states' parabolas cross 1.5 eV up, which is the classical barrier to capture without light. Any error in HSE06's gap passes into these energies. Stiff modes rule the phonons' mean energy, so the Huang–Rhys factor is a lower bound. The electron is taken from its band's edge, though by this method it first traps itself in this crystal, by 0.37 eV, which would lower the zero-phonon line by as much. In our tests of an earlier version of this method in GaN, emission peaks were 0.15 to 0.9 eV too low, or 4 to 26% of its gap.", "These further numbers aren't settled. A state at a charge of 0 isn't counted, since this method can't put a further, loosely held hole on the same footing as the trapped first one. If it is counted, then by r²SCAN's own states, at +1, 0, −1 and −3, without the trapped one, (0/−3) lies 0.92 eV above the valence-band top, and the metastable (0/−1) lies 1.22 eV above the valence-band top.", "By this method a hole also traps itself in the perfect crystal, by 0.34 eV, so no more than the rest of its depth binds it to the defect. Whether a charge more positive than 0 is stable isn't known, since that turns on an energy that this method can't give.", "These numbers aren't settled, and are only for information. The charges that came out stable are +1, −1, −2 and −3. With the Fermi level at the valence-band top, the formation energy came out at 5.92 eV at a charge of +1 and 6.77 eV or less at 0. A bound isn't a run's energy, but that of the next charge with a weakly bound carrier added. Counted from the valence-band top, the runs put the level (+1/−1) at 0.44 eV and the level (−1/−2) at 0.50 eV.", "O₂ is taken as no richer than at 1000 K and 1 bar, and all else is at 0 K. With the Fermi level less than 2.51 eV below the conduction-band bottom its energy is below zero, so it would form until it had pushed the Fermi level back. No growth is in equilibrium with so unstable a crystal. ", "The charge −2 is stable by only 0.28 eV, which is within this method's error, so it may not be stable at all. HSE06 often makes so wide a gap too narrow, by a few tenths of an eV or, in the widest, by over 2 eV, so levels may lie further from one edge or both than is given, and one just inside the true gap may be missed. The edges' error also passes into the formation energies of charged states, and of those with a shallow or localised carrier.", "The chemical potentials rest on energies at 0 K in r²SCAN, by our DFT code, of the elements, the host and any competing phases, each relaxed within its symmetry and searched for lower magnetic states in small cells. Those phases were picked from lists of known and predicted crystals by earlier calculations and learned potentials' estimates, so one may have been missed. Unmeasured cells that seem to be only the host with a little of the guest weren't counted.", "The potentials depend on a compound of which our lists have no measured structure. If it isn't really so stable, the defect would usually cost less.", "Between the charges +1 and −1 this Na's Bader charge changes by only 0.01 e, so the carriers that make that difference probably lie mostly on the host's atoms.", "Between the charges −1 and −3 this Na's Bader charge changes by only 0.01 e, so the carriers that make that difference probably lie mostly on the host's atoms.", "This Na has no valence electron left to give once the defect's charge is −3, so at −1 and +1 the further holes are on the host's atoms."], "on HSE06": ["Our DFT code then relaxed the perfect cell and six of the defect's structures in HSE06, on the same lattice. The perfect cell's atoms moved by up to 0.01 Å, which gained 0.09 eV, and the defect's structures were given the same moves beforehand. The valence-band top and the gap of 5.36 eV are HSE06's by our DFT code for the crystal's own cell, whose atoms were relaxed likewise, but on a k-mesh and with its symmetry kept. That widened the gap by 0.06 eV.", "At each structure's end our DFT code searched for a lower electronic state, with the net spin free. The atoms were held in that search, so it can miss a state that is lower only once they have moved. For the states that count it found none more than 0.03 eV lower.", "At a charge of +1 the defect was also relaxed from this hybrid's state at a charge of 0, with a further hole put on another O nearby, which gave the state that counts, whose gain on relaxing is from there. It takes the larger supercell's change at 0, whatever is said of its own charge.", "With r²SCAN, VASP also relaxed the states that are stable or nearly so in a larger supercell, of 144 atoms whose images lie 13.7 Å apart, and corrected them likewise. That changed their energies by +0.04 eV at +1, −0.10 eV at −1, +0.01 eV at −2 and +0.06 eV at −3. HSE06 wasn't run in that cell, and its energies at those charges are given the same changes. Any other charge takes the change of the nearest one that was repeated without a trapped carrier. Where its own hole is spread and not trapped, that state takes the change of the one without it.", "As the Fermi level rises through the gap, the defect's charge goes from +1 to 0, then −3. (+1/0) lies 0.56 eV above the valence-band top and 4.80 eV below the conduction-band bottom. (0/−3) lies 1.04 eV above the valence-band top and 4.32 eV below the conduction-band bottom. It takes more than one electron at once (negative U), and there the charge −1 lies 0.32 eV higher and −2 lies 0.24 eV higher.", "Counting from the valence-band top, the study from r²SCAN's energies, in HSE06's gap of 5.30 eV on r²SCAN's structure, has (+1/−1) unsettled at 0.44 eV; (−1/−2) unsettled at 0.50 eV; (−2/−3) at 1.05 eV. That study's energy at a charge of −2 isn't plain r²SCAN's, whose self-interaction tends to spread a carrier. The trapped hole's energy is taken from its orbital, as calculated in the same structure without that carrier. Not all of that study's levels are settled.", "At a charge of −3, it has 6 O at 2.22 to 2.32 Å, where Zr had 6 O at 2.10 Å. At a charge of 0, with one unpaired electron and 88% of the atoms' spin on two O, it has 6 O at 2.10 to 2.39 Å, where Zr had 6 O at 2.10 Å, and lies 0.3 Å off the site, and one O atom has moved 1.3 Å off its site, and two O have formed a bond of 1.31 Å. At a charge of +1, with two unpaired electrons and 84% of the atoms' spin on three O, it has 6 O at 2.10 to 2.34 Å, where Zr had 6 O at 2.10 Å, and lies 0.3 Å off the site, and one O atom has moved 1.3 Å off its site, and two O have formed a bond of 1.31 Å.", "The defect's own relaxation in HSE06 gained 0.47 eV at +1, 0.07 eV at 0, 0.03 eV at −1, 0.02 eV at −2 and 0.01 eV at −3. With self-interaction taken out, the study in r²SCAN traps a hole 1.05 eV from the valence-band top, at a charge of −2. Methods can differ by half an eV or more on such a carrier, even on one structure.", "The following capture's numbers are only for information, and aren't settled, since one of its two states isn't counted as stable. At a charge of 0 the defect can capture an electron from the conduction-band bottom, which frees 4.00 eV. The atoms then move, by 3.7 amu^½ Å in mass-weighted distance, and give 1.67 eV to phonons, so the emission peaks at 2.33 eV. Of that relaxation, 0.36 eV is the correction for the cell's size, mostly for the ions' polarisation beyond it. The motion and its forces are only those within the cell. By the forces that set off that motion, the phonons' mean energy is 92 meV, and so the Huang–Rhys factor is 18. That makes the band 0.92 eV wide at half its height in the cold, and 0.95 eV at 300 K. The two states' parabolas cross 0.81 eV up, which is the classical barrier to capture without light. Any error in HSE06's gap passes into these energies. This capture is at the level (0/−1), 1.36 eV above the valence-band top and 4.00 eV below the conduction-band bottom. That isn't among the levels above, since the state at a charge of −1 misses being stable by 0.32 eV where it comes nearest. In that state, it has 6 O at 2.13 to 2.35 Å, where Zr had 6 O at 2.10 Å, and lies 0.3 Å off the site, and one O atom has moved 1.2 Å off its site, and two O have formed a bond of 1.46 Å.", "HSE06 often makes so wide a gap too narrow, by a few tenths of an eV or, in the widest, by over 2 eV, so levels may lie further from one edge or both than is given, and one just inside the true gap may be missed.", "The search can miss holes that are trapped on separate anions, and the hybrid was given a further start for them only where its notes say so, on one choice of atoms. So a state with several holes may lie lower than any here, by some tenths of an eV or more, which would move or add levels on the valence band's side.", "A further hole began with its spin parallel to the others. "], "on DD-RSH-CAM": ["Our DFT code then relaxed the perfect cell and six of the defect's structures in DD-RSH-CAM, on the same lattice. The perfect cell's atoms moved by up to 0.02 Å, which gained 0.13 eV, and the defect's structures were given the same moves beforehand. The valence-band top and the gap of 6.52 eV are DD-RSH-CAM's by our DFT code for the crystal's own cell, whose atoms were relaxed likewise, but on a k-mesh and with its symmetry kept. That widened the gap by 0.09 eV. DD-RSH-CAM's share of exact exchange falls from 100% at short range to 22% at long range, which is the inverse of the crystal's electronic permittivity, and is half way between at 0.3 Å. Where a band edge is made of d levels whose shell isn't full, DD-RSH-CAM's gap can be far too wide: by 1 to 3 eV in the monoxides from MnO to NiO (Liu et al., 2020, J. Phys.: Condens. Matter 32, 015502). In our tests it is 0.7 eV too wide in TiO₂, whose shell is empty, and in LiCoO₂, whose cobalt has no moment, it is 6.5 eV where HSE06 gives 4.2.", "At each structure's end our DFT code searched for a lower electronic state, with the net spin free. The atoms were held in that search, so it can miss a state that is lower only once they have moved. For the states that count it found none more than 0.03 eV lower.", "At a charge of +1 the defect was also relaxed from this hybrid's state at a charge of 0, with a further hole put on another O nearby, which gave the state that counts, whose gain on relaxing is from there. It takes the larger supercell's change at 0, whatever is said of its own charge.", "With r²SCAN, VASP also relaxed the states that are stable or nearly so in a larger supercell, of 144 atoms whose images lie 13.7 Å apart, and corrected them likewise. That changed their energies by +0.04 eV at +1, −0.10 eV at −1, +0.01 eV at −2 and +0.06 eV at −3. DD-RSH-CAM wasn't run in that cell, and its energies at those charges are given the same changes. Any other charge takes the change of the nearest one that was repeated without a trapped carrier. Where its own hole is spread and not trapped, that state takes the change of the one without it.", "As the Fermi level rises through the gap, the defect's charge goes from +1 to 0, then −2, then −3. (+1/0) lies 1.58 eV above the valence-band top and 4.94 eV below the conduction-band bottom. (0/−2) lies 1.84 eV above the valence-band top and 4.68 eV below the conduction-band bottom. It takes more than one electron at once (negative U), and there the charge −1 lies 0.39 eV higher. (−2/−3) lies 1.92 eV above the valence-band top and 4.60 eV below the conduction-band bottom.", "Counting from the valence-band top, the study from r²SCAN's energies, in HSE06's gap of 5.3 eV, has (+1/−1) unsettled at 0.44 eV; (−1/−2) unsettled at 0.50 eV; (−2/−3) at 1.05 eV. That puts (−2/−3) 4.25 eV below HSE06's conduction-band bottom. That study's energy at a charge of −2 isn't plain r²SCAN's, whose self-interaction tends to spread a carrier. The trapped hole's energy is taken from its orbital, as calculated in the same structure without that carrier. Not all of that study's levels are settled.", "At a charge of −3, it has 6 O at 2.25 to 2.33 Å, where Zr had 6 O at 2.09 Å. At a charge of −2, with one unpaired electron and 88% of the atoms' spin on one O, it has 6 O at 2.24 to 2.33 Å, where Zr had 6 O at 2.09 Å. At a charge of 0, with one unpaired electron and 91% of the atoms' spin on two O, it has 6 O at 2.09 to 2.39 Å, where Zr had 6 O at 2.09 Å, and lies 0.4 Å off the site, and one O atom has moved 1.4 Å off its site, and two O have formed a bond of 1.29 Å. At a charge of +1, with two unpaired electrons and 89% of the atoms' spin on three O, it has 6 O at 2.09 to 2.33 Å, where Zr had 6 O at 2.09 Å, and lies 0.3 Å off the site, and one O atom has moved 1.4 Å off its site, and two O have formed a bond of 1.29 Å.", "The defect's own relaxation in DD-RSH-CAM gained 0.43 eV at +1, 0.15 eV at 0, 0.07 eV at −1, 0.05 eV at −2 and 0.04 eV at −3. With self-interaction taken out, the study in r²SCAN traps a hole 1.05 eV from the valence-band top, at a charge of −2. Methods can differ by half an eV or more on such a carrier, even on one structure.", "The following capture's numbers are only for information, and aren't settled, since one of its two states isn't counted as stable. At a charge of 0 the defect can capture an electron from the conduction-band bottom, which frees 4.29 eV. The atoms then move, by 3.7 amu^½ Å in mass-weighted distance, and give 1.87 eV to phonons, so the emission peaks at 2.42 eV. Of that relaxation, 0.39 eV is the correction for the cell's size, mostly for the ions' polarisation beyond it. The motion and its forces are only those within the cell. By the forces that set off that motion, the phonons' mean energy is 97 meV, and so the Huang–Rhys factor is 19. That makes the band 1.00 eV wide at half its height in the cold, and 1.03 eV at 300 K. The two states' parabolas cross 0.79 eV up, which is the classical barrier to capture without light. Any error in DD-RSH-CAM's gap passes into these energies. This capture is at the level (0/−1), 2.23 eV above the valence-band top and 4.29 eV below the conduction-band bottom. That isn't among the levels above, since the state at a charge of −1 misses being stable by 0.39 eV where it comes nearest. In that state, it has 6 O at 2.13 to 2.37 Å, where Zr had 6 O at 2.09 Å, and lies 0.3 Å off the site, and one O atom has moved 1.2 Å off its site, and two O have formed a bond of 1.44 Å.", "The search can miss holes that are trapped on separate anions, and the hybrid was given a further start for them only where its notes say so, on one choice of atoms. So a state with several holes may lie lower than any here, by some tenths of an eV or more, which would move or add levels on the valence band's side.", "A further hole began with its spin parallel to the others. "]}, "run_times": ["HSE06 single point, with a search for lower states, in our DFT code, 2 runs (72 atoms): 249 to 1,085 s each on 8 vCPUs (Intel Xeon).", "HSE06 relaxation, with a search for lower states, in our DFT code, 7 runs (72 atoms): 541 to 2,909 s each on 8 vCPUs (AMD EPYC, Intel Xeon).", "HSE06 band edges of the host in our DFT code (6 atoms): 9 s on 16 vCPUs (AMD EPYC).", "HSE06 relaxation of the host's own cell in our DFT code (6 atoms): 38 s on 8 vCPUs (Intel Xeon).", "HSE06 band edges of the host in our DFT code (6 atoms): 15 s on 8 vCPUs (AMD EPYC).", "DD-RSH-CAM single point, with a search for lower states, in our DFT code, 2 runs (72 atoms): 407 to 1,540 s each on 8 vCPUs (Intel Xeon).", "DD-RSH-CAM relaxation, with a search for lower states, in our DFT code, 7 runs (72 atoms): 742 to 4,995 s each on 8 vCPUs (AMD EPYC, Intel Xeon).", "DD-RSH-CAM band edges of the host in our DFT code (6 atoms): 15 s on 16 vCPUs (AMD EPYC).", "DD-RSH-CAM relaxation of the host's own cell in our DFT code (6 atoms): 37 s on 8 vCPUs (AMD EPYC).", "DD-RSH-CAM band edges of the host in our DFT code (6 atoms): 45 s on 8 vCPUs (Intel Xeon).", "HSE06 single point of a reference in our DFT code, 2 runs (1 to 2 atoms): 18 to 41 s each on 8 vCPUs (AMD EPYC).", "r²SCAN single point, with a search for lower states, in our DFT code, 5 runs (72 atoms): 46 to 76 s each on 8 vCPUs (AMD EPYC, Intel Xeon).", "r²SCAN single point of a reference in our DFT code, 2 runs (1 to 2 atoms): 4 to 8 s each on 8 vCPUs (AMD EPYC)."]}